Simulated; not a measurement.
{"formula": "RbBr", "space_group": "Fm-3m", "property": "the electronic and static permittivities, Born charges and optical vibrations at Γ", "method": {"name": "the dielectric response, starting from the crystal as relaxed in revPBE", "program": "our DFT code", "run_in": "revPBE", "as_run": ["Our DFT code calculated the response to a field and the vibrations at Γ by perturbation theory in revPBE, for the relaxed crystal."], "by_quantity": ["birefringence: revPBE, of the electrons alone, at long wavelengths; in size", "refractive index: revPBE, of the electrons alone, at long wavelengths"], "in_general": "Perturbation theory gives the electronic permittivity and, except in most magnets, the Born charges. Where it can't take the ground state's functional, another stands in. Harmonic vibrations give the ions' part. Against measurements, r²SCAN's electronic permittivity was typically 5% off (HSE06's 2%), at worst 31% high or 66% low, and the top frequency 3%. Across 120 crystals, r²SCAN's static permittivity was typically 4% off below 20, and 21% above. Our DFT code gives the electrons' response and force constants. A repeat uses VASP. Our own scripts take slopes where runs give only forces or Berry phases, impose symmetry and sum rules, find the modes, and apply Gonze and Lee's formulas."}, "notes": ["Our DFT code calculated the response to a field and the vibrations at Γ by perturbation theory in revPBE, for the relaxed crystal."], "structure": {"cell": {"a": 7.216}, "sites": [["Rb", "4a", 0, 0, 0], ["Br", "4b", 0.5, 0.5, 0.5]], "relaxed_in": "revPBE", "starting_structure": "a measured one from the Crystallography Open Database"}, "values": {"electronic_permittivity": 2.32, "static_permittivity": 6.7, "refractive_index": 1.523, "birefringence": 0, "lowest_optical_vibration_at_Γ_in_cm⁻¹": 63, "highest_vibration_at_Γ_without_the_longitudinal_shift_in_cm⁻¹": 63, "highest_vibration_at_Γ_with_the_longitudinal_shift_in_cm⁻¹": 108}, "notes_on_the_results": {"notes": ["Electronic permittivity ε∞, with the ions held: 2.32. Well below the gap and above the vibrations, the mean gives a refractive index of 1.523.", "Born charges in e, as means over directions: Rb +1.18, Br −1.18.", "Static permittivity, with the ions free and the cell held: 6.74. The ions' part comes from the vibration at 63 cm⁻¹, whose kinetic energy is 52% Br and 48% Rb.", "Optical vibrations at Γ, without the longitudinal shift, in cm⁻¹: 63* (×3). Those marked * are infrared-active. With the field that a long polar wave brings, the highest frequency in any direction is 108 cm⁻¹."]}, "run_times": {"this_calculation": ["Our DFT code, revPBE DFPT Γ-point phonons, permittivity and Born charges with their ground state (2 atoms, 5×5×5 k-mesh): 9 s on 4 vCPUs (Intel Xeon)."]}}